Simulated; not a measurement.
{"formula": "C4H12N2O10P2V2", "space_group": "P2_1/c", "property": "electric field gradients and quadrupole couplings", "method": {"name": "r²SCAN+U+rVV10 (U = 1 eV on V)", "program": "dft", "known_error": "In our tests on 74 crystals, none a known magnet or with a U, 83 quadrupole couplings lay typically 10% from the measured ones, but small ones can be far off, and in four salts with nearly degenerate d orbitals Fe's Mössbauer splittings were mostly 1.6 to 3 times too large."}, "notes": ["The gradients are for atoms at rest. Vzz is the tensor's principal value of largest size. A coupling is the size of eQVzz/h, for the isotope's tabulated quadrupole moment Q (Stone, IAEA, INDC(NDS)-0833, 2021). A site's number counts its element's sites in the structure's order.", "The gradients are those of the magnetic state, whose order, uneven filling of the orbitals or slight distortion can give a site a gradient or an asymmetry that the structure's symmetry forbids. Where it makes a site's atoms differ, the largest is given. An NQR line leaves out the hyperfine field of that order, which would split it.", "Our tests had no ²H, and no ¹⁴N in a molecule. Where water or a CH₃, NH₃ or NH₄ group turns, a measured coupling is an average, and can be far smaller.", "The remaining notes are on the crystal's structure and ground state.", "r²SCAN+U+rVV10 can choose the wrong magnetic order, or give one to a crystal that really has none.", "A U can give moments to a compound with one d electron that really has none, as it does the metal SrVO₃, and VO₂, whose ions really pair."], "caution": "Some of these results are doubtful; see the notes after them.", "values": {"sites": {"N": {"Vzz_1e21_V_per_m2": -2.41, "asymmetry": 0.57, "isotope": "14N", "quadrupole_coupling_size_MHz": 1.19, "highest_NQR_line_MHz": 1.06}, "H1": {"Vzz_1e21_V_per_m2": 2.73, "asymmetry": 0.04, "isotope": "2H", "quadrupole_coupling_size_MHz": 0.188, "highest_NQR_line_MHz": 0.143}, "H2": {"Vzz_1e21_V_per_m2": 2.64, "asymmetry": 0.04, "isotope": "2H", "quadrupole_coupling_size_MHz": 0.182, "highest_NQR_line_MHz": 0.139}, "H3": {"Vzz_1e21_V_per_m2": 2.69, "asymmetry": 0.05, "isotope": "2H", "quadrupole_coupling_size_MHz": 0.186, "highest_NQR_line_MHz": 0.142}, "H4": {"Vzz_1e21_V_per_m2": 2.73, "asymmetry": 0.02, "isotope": "2H", "quadrupole_coupling_size_MHz": 0.189, "highest_NQR_line_MHz": 0.142}, "H5": {"Vzz_1e21_V_per_m2": 2.3, "asymmetry": 0.03, "isotope": "2H", "quadrupole_coupling_size_MHz": 0.159, "highest_NQR_line_MHz": 0.12}, "H6": {"Vzz_1e21_V_per_m2": 2.73, "asymmetry": 0.05, "isotope": "2H", "quadrupole_coupling_size_MHz": 0.189, "highest_NQR_line_MHz": 0.144}, "V": {"Vzz_1e21_V_per_m2": 6.25, "asymmetry": 0.52, "Vzz_axis": "towards a neighbouring O", "isotope": "51V", "quadrupole_coupling_size_MHz": 7.86, "highest_NQR_line_MHz": 1.64}, "C1": {"Vzz_1e21_V_per_m2": 3.87, "asymmetry": 0.35}, "C2": {"Vzz_1e21_V_per_m2": 3.88, "asymmetry": 0.4}, "P": {"Vzz_1e21_V_per_m2": 0.8, "asymmetry": 0.91}, "O1": {"Vzz_1e21_V_per_m2": -0.7, "asymmetry": 0.84, "isotope": "17O", "quadrupole_coupling_size_MHz": 0.43, "highest_NQR_line_MHz": 0.117}, "O2": {"Vzz_1e21_V_per_m2": 9.25, "asymmetry": 0.35, "isotope": "17O", "quadrupole_coupling_size_MHz": 5.73, "highest_NQR_line_MHz": 1.68}, "O3": {"Vzz_1e21_V_per_m2": 9.88, "asymmetry": 0.29, "isotope": "17O", "quadrupole_coupling_size_MHz": 6.11, "highest_NQR_line_MHz": 1.8}, "O4": {"Vzz_1e21_V_per_m2": 9.36, "asymmetry": 0.5, "isotope": "17O", "quadrupole_coupling_size_MHz": 5.8, "highest_NQR_line_MHz": 1.66}, "O5": {"Vzz_1e21_V_per_m2": 9.86, "asymmetry": 0.52, "isotope": "17O", "quadrupole_coupling_size_MHz": 6.1, "highest_NQR_line_MHz": 1.75}}}, "structure": {"cell": {"a": 8.813, "b": 8.188, "c": 8.449, "beta": 111.23}, "sites": [["N", "4e", 0.1388, 0.0695, 0.4745], ["H", "4e", 0.0329, 0.6662, 0.2495], ["H", "4e", 0.0517, 0.7342, 0.0576], ["H", "4e", 0.129, 0.1101, 0.7144], ["H", "4e", 0.1738, 0.5196, 0.9079], ["H", "4e", 0.2252, 0.162, 0.4928], ["H", "4e", 0.2724, 0.5389, 0.2091], ["V", "4e", 0.3398, 0.0374, 0.1758], ["C", "4e", 0.0289, 0.6288, 0.1248], ["C", "4e", 0.15, 0.0065, 0.6439], ["P", "4e", 0.4424, 0.7334, 0.9795], ["O", "4e", 0.1617, 0.1093, 0.1419], ["O", "4e", 0.3215, 0.6501, 0.821], ["O", "4e", 0.3556, 0.6138, 0.5095], ["O", "4e", 0.3981, 0.2173, 0.0425], ["O", "4e", 0.4833, 0.6151, 0.1306]], "relaxed_in": "r²SCAN+U+rVV10 (U = 1 eV on V)", "starting_structure": "a measured one from the Crystallography Open Database"}, "ground_state": {"method": "r²SCAN+U+rVV10", "program": "dft", "energy_above_hull_meV_per_atom": 95, "magnetic_order": "antiferromagnetic", "kind_of_order_is_decided_in_this_method": false}, "notes_on_the_results": {"notes": ["By Löwdin's projections, V's d orbitals hold 3.23 electrons, and dxy + dx²−y² − (dxz + dyz)/2 − dz² is +0.30, with z along the axis of Vzz. These counts move charge from anions to cations, so they compare only between sites with like neighbours, and to about 0.03 electron. A positive imbalance makes Vzz more positive, but uneven p orbitals, which aren't counted, often outweigh it.", "Where the asymmetry is near 1, Vzz's sign and axis say little.", "The remaining notes are on the crystal's structure and ground state.", "The magnetic order is undecided, since the lowest states are too close to rank with confidence.", "The gap depends on the order: in r²SCAN+U+rVV10 and on the same k-points, another state, with a net moment of 0.5 μB per formula unit, has a gap that is 0.09 eV narrower.", "The electrons with a U may settle in several states, and this is the lowest that a search found in this cell."]}, "run_times": {"this_property": ["r²SCAN+U+rVV10 single point with electric field gradients (64 atoms, 72 k-points, spin-polarised): 1.9 min on 16 vCPUs (AMD EPYC).", "r²SCAN+U+rVV10 single point (64 atoms, 72 k-points, spin-polarised): 3.6 min on 16 vCPUs (AMD EPYC).", "Together these used 88 vCPU-minutes."]}}